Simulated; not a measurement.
{"formula": "ScVAl", "space_group": "Imma", "property": "relaxed structure and formation energy", "method": {"name": "r²SCAN", "program": "dft", "known_error": "On magnetic metals in our tests, it missed measured formation enthalpies by 0.08 eV per atom and volumes by 2% on average. Its competing phases and elements may have used any of our builds. Put on one zero, their energies agreed within 0.13 meV per atom in nine of ten, but about one magnetic run in fifty ended in another state."}, "notes": ["A learned potential took the relaxation's first steps, and DFT finished it. No distortion of lower symmetry was looked for, except any that an order of spins or orbitals brings, so the crystal may be unstable against one.", "The hull is built from a list of measured and predicted phases of these elements, in the same method. Most of those were relaxed by a learned potential and then loosely by DFT, which in a few left the potential's cell as it was.", "In our tests the cohesive energies of 22 transition metals missed by 0.4 eV per atom on average, and a compound carries its elements' errors in proportion.", "The states at the Fermi level are averaged over about 0.1 eV.", "The formation energy is relative to hcp Sc (ferromagnetic in r²SCAN, unlike the real metal; the moments lower that metal by about 40 meV per Sc atom), bcc V and fcc Al.", "Our list of phases has no other structure of this formula, so none was compared.", "r²SCAN's large moments on V made several metals' volumes over 5% too large in our tests."], "caution": "Some of these results are doubtful; see the notes after them.", "values": {"formation_energy_eV_per_atom": -0.335, "energy_above_hull_meV_per_atom": 20, "cohesive_energy_eV_per_atom": 4.43, "band_gap_eV": 0.0, "states_at_fermi_level_per_eV_per_atom": 0.76, "unenhanced_sommerfeld_coefficient_mJ_per_K2_per_mol_of_atoms": 1.79, "density_g_per_cm3": 3.75, "volume_Å3_per_atom": 18.15, "magnetic_order": "antiferromagnetic", "kind_of_order_is_decided_in_this_method": true, "net_moment_μB_per_formula_unit": 0.0, "dimensions_of_bonding": 3, "is_polar": false, "nearest_neighbours_Å": {"V–V": 2.6, "V–Al": 2.69, "Sc–Al": 3.07}, "neighbours": {"Sc": "6 Al (4 at 3.07 and 2 at 3.25 Å), 6 V (2 at 3.12 and 4 at 3.18 Å) and 4 Sc (2 at 3.26 and 2 at 3.31 Å)", "V": "2 V at 2.60 Å, 4 Al at 2.69 Å and 6 Sc (2 at 3.12 and 4 at 3.18 Å) [icosahedron]", "Al": "4 V at 2.69 Å, 2 Al at 2.71 Å and 6 Sc (4 at 3.07 and 2 at 3.25 Å) [icosahedron]"}, "lowest_mixture_of_other_formulas": [{"formula": "Sc2Al", "space_group": "P6_3/mmc", "share_of_atoms": 0.4, "formation_energy_eV_per_atom": -0.376, "structure_is_from": "the Materials Project"}, {"formula": "V3Al", "space_group": "Fm-3m", "share_of_atoms": 0.4, "formation_energy_eV_per_atom": -0.278, "structure_is_from": "our own calculations"}, {"formula": "Sc2VAl3", "space_group": "R-3m", "share_of_atoms": 0.2, "formation_energy_eV_per_atom": -0.47, "structure_is_from": "Alexandria"}], "energy_above_that_mixture_meV_per_atom": 20}, "structure": {"cell": {"a": 5.2, "b": 5.421, "c": 7.726}, "sites": [["Sc", "4e", 0, 0.25, 0.617], ["V", "4c", 0.25, 0.25, 0.25], ["Al", "4a", 0, 0, 0]], "relaxed_in": "r²SCAN", "before_relaxation": {"source": "a calculated one from the Alexandria database", "space_group": "Imma", "cell": {"a": 4.887, "b": 5.466, "c": 7.856}, "sites": [["Sc", "4e", 0, 0.25, 0.6153], ["V", "4c", 0.25, 0.25, 0.25], ["Al", "4a", 0, 0, 0]]}}, "notes_on_the_results": {"notes": ["Only some starts reach its moments, and DFT often gives such a metal moments that the real one lacks, so this one's may not be real."]}, "run_times": {"relaxation_and_ground_state": ["The learned potential PET-OMat, first guess at the structure, which DFT may not use (6 atoms): 8 s on 4 vCPUs (AMD EPYC).", "r²SCAN single point, 17 runs: from 6 s (6 atoms, 384 k-points, light settings) to 28 s (12 atoms, 192 k-points, spin-polarised, light settings) on 4 vCPUs (AMD EPYC), summing to 4.2 min.", "r²SCAN single point, 8 runs (spin-polarised): from 12 s (12 atoms, 192 k-points, light settings) to 29 s (24 atoms, 96 k-points, light settings) on 16 vCPUs (AMD EPYC), summing to 2.2 min.", "r²SCAN relaxation (6 atoms, 384 k-points, 5 steps): 13 s on 4 vCPUs (AMD EPYC).", "r²SCAN relaxation, 3 runs (spin-polarised): from 13 s (12 atoms, 200 k-points, 3 steps) to 24 s (12 atoms, 180 k-points, 7 steps) on 16 vCPUs (AMD EPYC), summing to 50 s.", "r²SCAN single point with band energies (12 atoms, 420 k-points, bands at 205 k-points, spin-polarised): 27 s on 16 vCPUs (AMD EPYC).", "Together these used 74 vCPU-minutes."]}}